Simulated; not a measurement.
{"title": "First ligand exchange, on α-cristobalite SiO₂(101) with 4.9 single silanols per nm²: SiHCl₃ binds at O–H and loses Cl as HCl", "sort": "first ligand exchange", "process": "Steps of this sort occur in a precursor's half-cycle of atomic layer deposition. These molecules and this surface are one of many combinations that were calculated for comparison, and need not be a working process.", "equation": "O–H* + SiHCl₃ → O–SiHCl₂* + HCl", "notation": "A star marks what is bound to the surface.", "surface": "α-cristobalite SiO₂(101) with 4.9 single silanols per nm²", "molecules": ["SiHCl₃, trichlorosilane (TCS)", "HCl, hydrogen chloride"], "series": [{"series": "on several surfaces: SiHCl₃ binds at X–H and loses Cl as HCl", "what_changes": "the surface", "here": "α-cristobalite SiO₂(101) with 4.9 single silanols per nm²"}, {"series": "on α-cristobalite SiO₂(101) with 4.9 single silanols per nm²: SiHL₃ binds at O–H and loses L as HL", "what_changes": "the ligand L", "here": "Cl"}, {"series": "on α-cristobalite SiO₂(101) with 4.9 single silanols per nm²: a precursor of Si binds at O–H and loses Cl as HCl", "what_changes": "the rest of the precursor", "here": "SiHCl₃"}, {"series": "on α-cristobalite SiO₂(101) with 4.9 single silanols per nm²: SiHCl₃ binds at O–H and loses L as HL", "what_changes": "which ligand L reacts", "here": "Cl"}], "method": {"slab": "The slab was cut from the bulk crystal, with two sheets of tetrahedra. Its lowest layers are held at the bulk's places, and their cut bonds are capped with H. Its top was annealed with the learned potential PET-MAD-S 1.6, and r²SCAN+rVV10 then chose among several forms. The cell has r²SCAN+rVV10's own lattice constants. For this record DFT relaxed all but the 40 held atoms of the slab's 112 (Si₃₂H₁₆O₆₄), in a periodic cell of 12.86 by 12.86 Å at 99° (1.63 nm²) that is 25 Å high.", "dft": "Plane-wave PAW DFT in our DFT code, with a cutoff of 540 eV (around which the plane waves fade out), the Γ point alone, Gaussian smearing of 0.01 eV and a dipole correction. Each gas is one molecule in a box, at the same cutoff. Structures were converged on r²SCAN+rVV10's own forces, to 0.03 eV/Å unless a doubt says otherwise, by our optimiser, in which a learned potential only chooses the next point. Each energy is then a single point with a search for lower electronic states, magnetic ones included. The values in HSE06-D3(BJ), rev-vdW-DF2, RPBE and ωB97M-V are such single points on r²SCAN+rVV10's structures, and not those methods' own minima or saddles. RPBE has no dispersion term, so can put a state that dispersion binds, as it does a large adsorbed molecule, far too high.", "search": "Paths were searched with the potential PET-MAD (PET-MAD-S 1.6, learned from r²SCAN without spin), with D3(BJ) added. From 8 choices of reacting atoms it relaxed 224 poses with the bonds half made, tried to climb from 37 of them to saddles, and drove the bonds from 20 other starts, and found 43 paths, repeats included. The choices were of these sorts: at an OH bonded to one Si, with that group's own hydrogen; at an OH bonded to one Si, whose proton is passed on by an OH bonded to one Si. A second learned potential made 185 further searches for saddles and relaxed 200 poses of the adsorbed gas. The path that is given began as the second potential's proposal. 10 of the lowest paths were then tried in DFT. The record gives one that runs downhill from the gas if there is one, and otherwise the lowest, preferring those without side reactions. Each saddle has a negative curvature in DFT, and was followed down on both sides. A lower path, or another reaction altogether, may exist. Any barrier between the gas and the path's start wasn't searched for in DFT.", "clusters": "A value “on a cluster” is the slab's in ωB97M-V, plus the named method's less ωB97M-V's on H5Cl3OSi2, which is cut from each structure around the reacting atoms, with H on its 3 cut bonds. A gas is its own cluster. Those runs are our DFT code's, all-electron and scalar-relativistic, with the functionals in x2c-TZVPPall with added diffuse functions, and with no counterpoise correction. CCSD(T) is on restricted Hartree–Fock orbitals, with a frozen core and frozen natural orbitals, in x2c-TZVPPall, and MP2 adds the step to x2c-QZVPPall with diffuse functions, without extrapolating. Whatever the cluster leaves out, such as most of a molecule's binding by dispersion, stays the hybrid's. As a test of the cut, the change from r²SCAN+rVV10 to ωB97M-V in the barrier differs by 0.02 eV between cluster and slab, or 2% of that value.", "zero_point_terms": "They are harmonic, from the vibrations of 8 atoms at and around the reacting bonds, with all the others held. Each is for r²SCAN+rVV10's own states, and needn't suit a method whose value is between others.", "warnings": "The optimiser's points go through the program's interface for dynamics, which can warn of a trajectory's energy whenever the search jumps to an unrelated structure. A real change of electronic state at a given structure shows against its single point, and is then listed as a doubt."}, "known_errors": ["This sort of step missed our check against measurements. Against 4 measured apparent activation energies, of silanes with silica's OH and of water with Al–CH₃, with zero-point terms added, r²SCAN+rVV10 was off by 0.27 eV on average (31% of their mean size), and too low in 2. On the same structures the error was 0.26 eV (30%) in HSE06-D3(BJ), 0.28 eV (33%) in rev-vdW-DF2, 0.48 eV (56%) in RPBE. Of 5 differences over 0.3 eV between those cases, r²SCAN+rVV10 had the right sign in 3, and was off by 0.45 eV (55%) on average. One reference was measured in supercritical CO₂, and one is our slope through two measured rates. No barrier of a metal precursor, or on a nitride, was checked. As a rough test of energies, one molecule's ligand exchanges in r²SCAN+rVV10 released this share of a whole cycle's measured heat, which includes the film's condensation: 72% for Al₂O₃.", "In 97 random steps of this kind, searched with one potential, a second search with twice the tries found a path more than 0.1 eV lower, or one with no barrier, in 16, where barriers averaged 0.9 eV. Three slower ones hadn't ended, and neither search can find a mechanism that wasn't among its routes.", "On our structures, mostly of non-metals, VASP's single points repeated 133 of r²SCAN+rVV10's barriers to 0.008 eV on average (1% of their mean size), and 159 reaction energies to 0.012 eV (1%). A finer k-mesh moved such values by under 0.01 eV on average (under 1%), and by 0.17 eV at most.", "Energies are electronic ones, extrapolated to no smearing, with no zero-point, thermal or entropy terms and no spin–orbit coupling. They hold for this slab and coverage, and the slab's size wasn't varied for this case."], "reacting_bonds": {"site_and_mechanism": "at an OH bonded to one Si, with that group's own hydrogen", "bonds_to_form": ["H109–Cl116", "Si113–O105"], "bonds_to_break": ["O105–H109", "Si113–Cl116"]}, "outcome": "Two saddles were found on the path.", "values": [{"quantity": "barrier", "definition": "The energy of saddle 2 less that of the adsorbed complex. It's the path's largest rise from a minimum to a later saddle. The path itself starts 0.05 eV above the latter, and no barrier between those two was calculated. In RPBE, another of the path's saddles or minima gives a larger value, which is the one given.", "eV": {"r²SCAN+rVV10": 0.74, "CCSD(T) on a cluster": 0.86, "HSE06-D3(BJ)": 0.79, "rev-vdW-DF2": 0.79, "RPBE": 0.96, "ωB97M-V": 0.79}, "agreement": "The slab's 4 methods with dispersion span 0.05 eV, or 7% of r²SCAN+rVV10's value.", "zero_point_term_to_add_eV": {"r²SCAN+rVV10": -0.01}}, {"quantity": "saddle's energy from the gas", "definition": "The energy of saddle 2 less that of the reactants apart. It's negative where the saddle lies below the gas's level. In RPBE, another of the path's saddles or minima gives a larger value, which is the one given.", "eV": {"r²SCAN+rVV10": 0.32, "CCSD(T) on a cluster": 0.41, "HSE06-D3(BJ)": 0.26, "rev-vdW-DF2": 0.41, "RPBE": 1.15, "ωB97M-V": 0.34}, "agreement": "The slab's 4 methods with dispersion agree on the sign, and span 0.15 eV, or 47% of r²SCAN+rVV10's value. RPBE, without dispersion, has the same sign as r²SCAN+rVV10.", "zero_point_term_to_add_eV": {"r²SCAN+rVV10": 0.0}}, {"quantity": "reverse barrier", "definition": "The energy of saddle 2 less that of the path's end. It's the largest such rise on the way back from the path's end. In RPBE, another of the path's saddles or minima gives a larger value, which is the one given.", "eV": {"r²SCAN+rVV10": 1.14, "CCSD(T) on a cluster": 1.24, "HSE06-D3(BJ)": 1.14, "rev-vdW-DF2": 1.12, "RPBE": 1.23, "ωB97M-V": 1.12}, "agreement": "The slab's 4 methods with dispersion span 0.02 eV, or 2% of r²SCAN+rVV10's value.", "zero_point_term_to_add_eV": {"r²SCAN+rVV10": 0.04}}, {"quantity": "largest rise", "definition": "Each method's own largest rise from one state to a later one, between the reactants and the products, among the states that it calculated. In r²SCAN+rVV10 it's from the adsorbed complex to saddle 2.", "eV": {"r²SCAN+rVV10": 0.74, "CCSD(T) on a cluster": 0.86, "HSE06-D3(BJ)": 0.79, "rev-vdW-DF2": 0.79, "RPBE": 1.15, "ωB97M-V": 0.79}, "agreement": "The slab's 4 methods with dispersion span 0.05 eV, or 7% of r²SCAN+rVV10's value.", "zero_point_term_to_add_eV": {"r²SCAN+rVV10": -0.01}}, {"quantity": "adsorption energy", "definition": "The energy of the adsorbed complex less that of the reactants apart. It's negative where the gas binds, before it reacts. Only places near the reacting sites were searched.", "eV": {"r²SCAN+rVV10": -0.42, "CCSD(T) on a cluster": -0.45, "HSE06-D3(BJ)": -0.54, "rev-vdW-DF2": -0.38, "RPBE": 0.2, "ωB97M-V": -0.46}, "agreement": "The slab's 4 methods with dispersion agree on the sign, and span 0.16 eV, or 38% of r²SCAN+rVV10's value. RPBE, without dispersion, has the opposite sign to r²SCAN+rVV10.", "zero_point_term_to_add_eV": {"r²SCAN+rVV10": 0.01}}, {"quantity": "reaction energy", "definition": "The energy of the products apart less that of the reactants apart. It's negative where the step releases energy. The surface after was relaxed from this path's end, and may not be in its lowest form.", "eV": {"r²SCAN+rVV10": -0.4, "CCSD(T) on a cluster": -0.49, "HSE06-D3(BJ)": -0.48, "rev-vdW-DF2": -0.34, "RPBE": -0.04, "ωB97M-V": -0.44}, "agreement": "The slab's 4 methods with dispersion agree on the sign, and span 0.14 eV, or 35% of r²SCAN+rVV10's value. RPBE, without dispersion, has the same sign as r²SCAN+rVV10.", "zero_point_term_to_add_eV": {"r²SCAN+rVV10": -0.1}}, {"quantity": "reaction energy before anything leaves", "definition": "The energy of the path's end less that of the reactants apart.", "eV": {"r²SCAN+rVV10": -0.81, "CCSD(T) on a cluster": -0.82, "HSE06-D3(BJ)": -0.88, "rev-vdW-DF2": -0.71, "RPBE": -0.07, "ωB97M-V": -0.78}, "agreement": "The slab's 4 methods with dispersion agree on the sign, and span 0.17 eV, or 21% of r²SCAN+rVV10's value. RPBE, without dispersion, has the same sign as r²SCAN+rVV10.", "zero_point_term_to_add_eV": {"r²SCAN+rVV10": -0.04}}, {"quantity": "desorption energy of what leaves", "definition": "The energy of the products apart less that of the path's end. It includes the surface's relaxation afterwards, and no barrier to it was searched for.", "eV": {"r²SCAN+rVV10": 0.41, "CCSD(T) on a cluster": 0.33, "HSE06-D3(BJ)": 0.41, "rev-vdW-DF2": 0.37, "RPBE": 0.03, "ωB97M-V": 0.35}, "agreement": "The slab's 4 methods with dispersion agree on the sign, and span 0.06 eV, or 15% of r²SCAN+rVV10's value.", "zero_point_term_to_add_eV": {"r²SCAN+rVV10": -0.06}}], "rate_constants": {"about": "log₁₀ of rates in s⁻¹ over one saddle at one site, by harmonic transition-state theory. Each takes its method's energies, and r²SCAN+rVV10's quantum vibrations of the atoms that the zero-point terms cover, with those under 50 cm⁻¹ raised to that. The spread is that of the methods with dispersion. It isn't the whole error, since tunnelling, other paths, anharmonic motion and the other atoms' entropy are left out. None is given where a barrier is too low for the theory, or from a molecule that the method binds by under 3kT. They haven't been checked against measurements, and aren't rates of growth or etching.", "tables": [{"of": "From the gas over saddle 2. It's for a free site and an ideal gas at 1 Torr, and holds while adsorbed molecules mostly desorb again. None is given where they would mostly fill the site.", "rates": [{"celsius": 100, "log10_per_second": {"r²SCAN+rVV10": -4.5, "CCSD(T) on a cluster": -5.7, "HSE06-D3(BJ)": -3.6, "rev-vdW-DF2": -5.7, "RPBE": -15.5, "ωB97M-V": -4.7}, "spread_in_decades": 2.1}, {"celsius": 200, "log10_per_second": {"r²SCAN+rVV10": -3.4, "CCSD(T) on a cluster": -4.4, "HSE06-D3(BJ)": -2.7, "rev-vdW-DF2": -4.4, "RPBE": -12.1, "ωB97M-V": -3.6}, "spread_in_decades": 1.7}, {"celsius": 300, "log10_per_second": {"r²SCAN+rVV10": -2.7, "CCSD(T) on a cluster": -3.5, "HSE06-D3(BJ)": -2.1, "rev-vdW-DF2": -3.5, "RPBE": -9.9, "ωB97M-V": -2.9}, "spread_in_decades": 1.4}, {"celsius": 400, "log10_per_second": {"r²SCAN+rVV10": -2.2, "CCSD(T) on a cluster": -2.9, "HSE06-D3(BJ)": -1.7, "rev-vdW-DF2": -2.9, "RPBE": -8.3, "ωB97M-V": -2.3}, "spread_in_decades": 1.2}]}, {"of": "From the adsorbed complex over saddle 2. The molecule can desorb instead, so this doesn't rank gases by how readily they react.", "rates": [{"celsius": 100, "log10_per_second": {"r²SCAN+rVV10": 1.7, "CCSD(T) on a cluster": 0.1, "HSE06-D3(BJ)": 1.0, "rev-vdW-DF2": 1.1, "RPBE": null, "ωB97M-V": 1.0}, "spread_in_decades": 1.6}, {"celsius": 200, "log10_per_second": {"r²SCAN+rVV10": 3.7, "CCSD(T) on a cluster": 2.4, "HSE06-D3(BJ)": 3.2, "rev-vdW-DF2": 3.3, "RPBE": null, "ωB97M-V": 3.2}, "spread_in_decades": 1.3}, {"celsius": 300, "log10_per_second": {"r²SCAN+rVV10": 5.1, "CCSD(T) on a cluster": 4.0, "HSE06-D3(BJ)": 4.6, "rev-vdW-DF2": 4.7, "RPBE": null, "ωB97M-V": 4.6}, "spread_in_decades": 1.1}, {"celsius": 400, "log10_per_second": {"r²SCAN+rVV10": 6.0, "CCSD(T) on a cluster": 5.1, "HSE06-D3(BJ)": 5.6, "rev-vdW-DF2": 5.7, "RPBE": null, "ωB97M-V": 5.6}, "spread_in_decades": 0.9}]}, {"of": "Backwards from the path's end over saddle 2. The molecule can desorb instead, so this doesn't rank gases by how readily they react.", "rates": [{"celsius": 100, "log10_per_second": {"r²SCAN+rVV10": -3.7, "CCSD(T) on a cluster": -5.1, "HSE06-D3(BJ)": -3.7, "rev-vdW-DF2": -3.5, "RPBE": null, "ωB97M-V": -3.6}, "spread_in_decades": 1.6}, {"celsius": 200, "log10_per_second": {"r²SCAN+rVV10": -0.4, "CCSD(T) on a cluster": -1.5, "HSE06-D3(BJ)": -0.4, "rev-vdW-DF2": -0.2, "RPBE": null, "ωB97M-V": -0.2}, "spread_in_decades": 1.3}, {"celsius": 300, "log10_per_second": {"r²SCAN+rVV10": 1.8, "CCSD(T) on a cluster": 0.9, "HSE06-D3(BJ)": 1.8, "rev-vdW-DF2": 2.0, "RPBE": null, "ωB97M-V": 1.9}, "spread_in_decades": 1.1}, {"celsius": 400, "log10_per_second": {"r²SCAN+rVV10": 3.3, "CCSD(T) on a cluster": 2.6, "HSE06-D3(BJ)": 3.3, "rev-vdW-DF2": 3.5, "RPBE": null, "ωB97M-V": 3.4}, "spread_in_decades": 0.9}]}]}, "notes": ["A separate search over sites and conformers found no product of this equation alone that lies more than 0.05 eV below this path's."], "states": {"about": "All of these are r²SCAN+rVV10's, unless a key names another method. An atom's number is its place in the cell, and a bonded neighbour is any atom within about 1.3 times the sum of the covalent radii, which at a saddle can be a mere contact. Energies count from the surface before the step, with any arriving gas far away. An imaginary wavenumber is from DFT's curvature along a direction that the optimiser's model gave, so its size is a lower limit. Stiff vibrations are the harmonic ones above 1300 cm⁻¹, of the atoms around the reacting bonds alone. A slab's gap and edges are those of the whole thin slab at its k-points, surface states and underside included, so they aren't the material's own. Where a molecule has no bound empty level, its LUMO is a state of its box. The dipole is the whole cell's, and is positive where its positive end is on top.", "in_order": [{"state": "the surface before the step", "is": "a minimum", "lengths_Å": {"O105–H109": 0.96}, "stiff_vibrations_per_cm": [3805], "bonded_neighbours_Å": {"O105": "H109 0.96, Si81 1.63", "H109": "O105 0.96"}, "bader_charges_e": {"O105": -1.45, "H109": 0.62}, "gap_eV": {"r²SCAN+rVV10": 6.72, "HSE06-D3(BJ)": 7.77}, "band_edges_from_the_vacuum_eV": {"r²SCAN+rVV10": {"highest_filled": -8.31, "lowest_empty": -1.59}, "HSE06-D3(BJ)": {"highest_filled": -9.17, "lowest_empty": -1.4}}, "dipole_e_Å": -0.08}, {"state": "the arriving gas", "is": "a molecule of SiHCl₃", "lengths_Å": {"Si113–Cl116": 2.03}, "stiff_vibrations_per_cm": [2303], "bonded_neighbours_Å": {"Si113": "H114 1.47, Cl115 2.03, Cl116 2.03, Cl117 2.03", "Cl116": "Si113 2.03"}, "bader_charges_e": {"Si113": 2.97, "Cl116": -0.77}, "homo_lumo_gap_eV": {"r²SCAN+rVV10": 7.45, "HSE06-D3(BJ)": 8.21}}, {"state": "the adsorbed complex", "is": "a minimum off the path, the lowest that was found with the gas whole, which may lie at another site", "energy_eV": -0.42, "lengths_Å": {"Si113–Cl116": 2.03, "Cl117–H110": 2.44, "H114–Si75": 3.07}, "stiff_vibrations_per_cm": [2353, 3814], "bonded_neighbours_Å": {"Si75": "O66 1.61, O72 1.61, O51 1.62, O99 1.63", "H110": "O106 0.96", "Si113": "H114 1.46, Cl116 2.03, Cl115 2.03, Cl117 2.05", "H114": "Si113 1.46", "Cl116": "Si113 2.03", "Cl117": "Si113 2.05"}, "bader_charges_e": {"Si75": 3.35, "H110": 0.62, "Si113": 2.96, "H114": -0.65, "Cl116": -0.76, "Cl117": -0.77, "sum over the atoms from the gas": 0.02}, "gap_eV": {"r²SCAN+rVV10": 6.67, "HSE06-D3(BJ)": 7.7}, "dipole_e_Å": -0.08}, {"state": "the path's start", "is": "a minimum", "energy_eV": -0.38, "lengths_Å": {"H109–Cl116": 3.53, "Si113–O105": 3.62, "O105–H109": 0.96, "Si113–Cl116": 2.03}}, {"state": "saddle 1", "is": "a saddle", "energy_eV": 0.28, "lengths_Å": {"H109–Cl116": 2.49, "Si113–O105": 1.85, "O105–H109": 0.99, "Si113–Cl116": 2.22}, "angles_deg": {"O105–H109–Cl116": 94, "Si113–Cl116–H109": 61, "H109–O105–Si113": 110, "Cl116–Si113–O105": 84}, "imaginary_wavenumber_per_cm": 63, "stiff_vibrations_per_cm": [1332, 2259, 3274], "bonded_neighbours_Å": {"O105": "H109 0.99, Si81 1.72, Si113 1.85", "H109": "O105 0.99", "Si113": "H114 1.47, O105 1.85, Cl115 2.07, Cl117 2.15, Cl116 2.22", "Cl116": "Si113 2.22"}, "bader_charges_e": {"O105": -1.54, "H109": 0.67, "Si113": 2.98, "Cl116": -0.77}, "gap_eV": {"r²SCAN+rVV10": 5.75, "HSE06-D3(BJ)": 6.57}, "dipole_e_Å": -0.27}, {"state": "intermediate 1", "is": "a minimum", "energy_eV": 0.26, "lengths_Å": {"H109–Cl116": 2.46, "Si113–O105": 1.8, "O105–H109": 1.0, "Si113–Cl116": 2.28}}, {"state": "saddle 2", "is": "a saddle", "energy_eV": 0.32, "lengths_Å": {"H109–Cl116": 2.02, "Si113–O105": 1.77, "O105–H109": 1.01, "Si113–Cl116": 2.51}, "angles_deg": {"O105–H109–Cl116": 124, "Si113–Cl116–H109": 57, "H109–O105–Si113": 102, "Cl116–Si113–O105": 77}, "imaginary_wavenumber_per_cm": 121, "stiff_vibrations_per_cm": [2333, 3021], "bonded_neighbours_Å": {"O105": "H109 1.01, Si81 1.73, Si113 1.77", "H109": "O105 1.01", "Si113": "H114 1.46, O105 1.77, Cl115 2.03, Cl117 2.11, Cl116 2.51", "Cl116": "Si113 2.51"}, "bader_charges_e": {"O105": -1.56, "H109": 0.66, "Si113": 2.98, "Cl116": -0.73}, "gap_eV": {"r²SCAN+rVV10": 5.98, "HSE06-D3(BJ)": 6.83}, "dipole_e_Å": -0.24}, {"state": "the path's end", "is": "a minimum", "energy_eV": -0.81, "lengths_Å": {"H109–Cl116": 1.32, "Si113–O105": 1.6, "O105–H109": 3.68, "Si113–Cl116": 3.82}, "stiff_vibrations_per_cm": [2333, 2411], "bonded_neighbours_Å": {"O105": "Si113 1.60, Si81 1.63", "H109": "Cl116 1.32", "Si113": "H114 1.46, O105 1.60, Cl117 2.04, Cl115 2.06", "Cl116": "H109 1.32"}, "bader_charges_e": {"O105": -1.68, "H109": 0.41, "Si113": 3.07, "Cl116": -0.42}, "gap_eV": {"r²SCAN+rVV10": 6.59, "HSE06-D3(BJ)": 7.71}, "dipole_e_Å": -0.01}, {"state": "the surface after the step", "is": "a minimum", "lengths_Å": {"Si113–O105": 1.6}, "stiff_vibrations_per_cm": [2317], "bonded_neighbours_Å": {"O105": "Si113 1.60, Si81 1.63", "Si113": "H114 1.46, O105 1.60, Cl117 2.04, Cl115 2.06"}, "bader_charges_e": {"O105": -1.68, "Si113": 3.07}, "gap_eV": {"r²SCAN+rVV10": 6.58, "HSE06-D3(BJ)": 7.67}, "band_edges_from_the_vacuum_eV": {"r²SCAN+rVV10": {"highest_filled": -7.92, "lowest_empty": -1.35}, "HSE06-D3(BJ)": {"highest_filled": -8.84, "lowest_empty": -1.17}}, "dipole_e_Å": 0.11}, {"state": "the leaving gas", "is": "a molecule of HCl", "lengths_Å": {"H109–Cl116": 1.28}, "stiff_vibrations_per_cm": [2969], "bonded_neighbours_Å": {"H109": "Cl116 1.28", "Cl116": "H109 1.28"}, "bader_charges_e": {"H109": 0.29, "Cl116": -0.29}, "homo_lumo_gap_eV": {"r²SCAN+rVV10": 7.77, "HSE06-D3(BJ)": 8.29}}]}, "structures": {"about": "Positions in Å of the reacting groups and the atoms that hold them, with the vacuum along +z. The slab is periodic in its plane, so two bonded atoms may be printed a cell apart. The minima and saddles are r²SCAN+rVV10's.", "the path's start": "Si81 5.01 12.29 12.74; O105 4.66 11.58 14.16; H109 5.09 10.74 14.37; Si113 4.24 13.96 16.85; H114 4.06 14.85 18.01; Cl115 2.52 12.89 16.59; Cl116 5.79 12.71 17.21; Cl117 4.58 15.07 15.19", "saddle 1": "Si81 5.10 12.18 12.70; O105 4.98 11.25 14.15; H109 5.10 10.28 13.99; Si113 4.90 11.61 15.96; H114 5.53 12.17 17.16; Cl115 3.14 10.63 16.44; Cl116 6.32 9.91 16.13; Cl117 4.23 13.57 15.38", "saddle 2": "Si81 5.13 12.27 12.67; O105 5.04 11.50 14.22; H109 5.47 10.59 14.29; Si113 4.96 12.01 15.90; H114 6.12 12.51 16.62; Cl115 3.42 11.09 16.87; Cl116 6.30 9.89 16.00; Cl117 4.09 13.87 15.43", "the path's end": "Si81 5.13 12.26 12.78; O105 4.95 11.60 14.25; H109 5.94 8.19 15.26; Si113 4.42 11.63 15.76; H114 5.50 11.60 16.74; Cl115 3.23 9.96 16.06; Cl116 6.61 8.55 16.34; Cl117 3.28 13.29 16.10"}, "run_times": ["search for the step's paths with the learned potential PET-MAD and D3(BJ) (117 atoms): 4,851 s on 16 vCPUs (AMD EPYC).", "first guesses at the step's saddles with the learned potential PET-MAD and D3(BJ) (117 atoms): 496 s on 16 vCPUs (AMD EPYC).", "searches for saddles and their ends with a learned potential, and not DFT, 3 runs (117 atoms): 37 to 306 s each on one shared H100.", "turning groups about their bonds, with no energies: 2 s on 4 vCPUs (AMD EPYC).", "relaxations with a learned potential, and not DFT, 2 runs (115 to 117 atoms): 31 to 39 s each on one shared H100.", "checks of the proposed structures with the learned potential PET-MAD and D3(BJ), 2 runs (117 atoms): 35 to 467 s each on 8 vCPUs (AMD EPYC, Intel Xeon).", "r²SCAN+rVV10 relaxation in our DFT code, with the learned potential PET-MAD choosing the steps, 10 runs (112 to 117 atoms): 32 to 65 s each on 16 vCPUs (AMD EPYC).", "r²SCAN+rVV10 single point in our DFT code, with a search for lower electronic states, 15 runs (112 to 117 atoms): 42 to 112 s each on 16 vCPUs (AMD EPYC, Intel Xeon).", "r²SCAN+rVV10 relaxation of a molecule in our DFT code, with the learned potential PET-MAD choosing the steps, 2 runs (2 to 5 atoms): 19 s each on 8 vCPUs (AMD EPYC).", "r²SCAN+rVV10 single point of a molecule in our DFT code, with a search for lower electronic states, 2 runs (2 to 5 atoms): 19 to 27 s each on 8 vCPUs (AMD EPYC).", "r²SCAN+rVV10 search for saddles and their ends in our DFT code, with the learned potential PET-MAD choosing the steps (117 atoms): 1,293 s on 16 vCPUs (AMD EPYC).", "search for the lowest product with the learned potential PET-MAD and D3(BJ) (117 atoms): 503 s on 16 vCPUs (AMD EPYC).", "rev-vdW-DF2 single point of a molecule in our DFT code, with a search for lower electronic states, 2 runs (2 to 5 atoms): 18 to 25 s each on 8 vCPUs (AMD EPYC).", "RPBE single point of a molecule in our DFT code, with a search for lower electronic states, 2 runs (2 to 5 atoms): 10 to 15 s each on 8 vCPUs (AMD EPYC).", "HSE06-D3(BJ) single point of a molecule in our DFT code, with a search for lower electronic states, 2 runs (2 to 5 atoms): 17 to 33 s each on 8 vCPUs (AMD EPYC).", "ωB97M-V single point of a molecule in our DFT code, with a search for lower electronic states, 2 runs (2 to 5 atoms): 42 to 119 s each on 8 vCPUs (AMD EPYC).", "rev-vdW-DF2 single point in our DFT code, with a search for lower electronic states (112 atoms): 30 s on 16 vCPUs (AMD EPYC).", "RPBE single point in our DFT code, with a search for lower electronic states (112 atoms): 18 s on 16 vCPUs (AMD EPYC).", "HSE06-D3(BJ) single point in our DFT code, with a search for lower electronic states (112 atoms): 16 s on one H200.", "ωB97M-V single point in our DFT code, with a search for lower electronic states (112 atoms): 26 s on one H200.", "rev-vdW-DF2 single points on 5 structures in our DFT code, with a search for lower electronic states (117 atoms): 253 s on 16 vCPUs (Intel Xeon).", "RPBE single points on 5 structures in our DFT code, with a search for lower electronic states (117 atoms): 157 s on 16 vCPUs (AMD EPYC).", "HSE06-D3(BJ) single points on 5 structures in our DFT code, with a search for lower electronic states (117 atoms): 61 s on one H200.", "ωB97M-V single points on 5 structures in our DFT code, with a search for lower electronic states (117 atoms): 114 s on one H200.", "r²SCAN+rVV10 force constants by finite differences in our DFT code, 6 runs (112 to 117 atoms): 131 to 411 s each on 16 vCPUs (AMD EPYC).", "r²SCAN+rVV10 force constants by finite differences in our DFT code, 2 runs (2 to 5 atoms): 36 to 127 s each on 8 vCPUs (AMD EPYC).", "single points of a molecule or a capped cluster in HSE06-D3(BJ), ωB97M-V, r²SCAN+rVV10, in a triple-zeta basis, in our DFT code, 8 runs (2 to 11 atoms): 5 to 14 s each on 8 vCPUs (AMD EPYC).", "CCSD(T) of a molecule or a capped cluster in a triple-zeta basis, with MP2 in a quadruple-zeta one, in our DFT code, 4 runs (2 to 9 atoms): 6 to 46 s each on 8 vCPUs (AMD EPYC).", "CCSD(T) of a molecule or a capped cluster in a triple-zeta basis, with MP2 in a quadruple-zeta one, in our DFT code, 4 runs (11 atoms): 18 to 42 s each on 16 vCPUs (AMD EPYC)."]}